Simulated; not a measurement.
{"formula": "NiAl2O4", "space_group": "Cm", "property": "magnetic ground state among collinear orders", "method": {"name": "r²SCAN+U (U = 2.4 eV on Ni)", "program": "dft", "known_error": "On oxides and halides with a U in our tests, it told rightly whether a magnet has a net moment or is an antiferromagnet in 158 of 184, missed measured ordered moments by 0.3 μB on average, and gave an order to 10 of 11 that really have none. Its competing phases and elements may have used any of our builds. Put on one zero, their energies agreed within 0.13 meV per atom in nine of ten, but about one magnetic run in fifty ended in another state."}, "notes": ["The moments are spins alone, and a site's is that within a sphere whose radius is about 0.4 of its atom's shortest bond.", "A label such as Ni1 counts that element's sites, in the structure's order.", "In our tests on oxides of divalent Mn or Ni, the gap in r²SCAN with a U was mostly too narrow, by up to 1.8 eV."], "caution": "Some of these results are doubtful; see the notes after them.", "structure": {"cell": {"a": 9.864, "b": 5.725, "c": 23.351, "beta": 98.43}, "sites": [["Ni", "2a", 0, 0, 0], ["Ni", "2a", 0.0091, 0, 0.5004], ["Ni", "2a", 0.0842, 0, 0.2251], ["Ni", "2a", 0.1995, 0, 0.0996], ["Ni", "2a", 0.2073, 0, 0.6002], ["Ni", "2a", 0.4053, 0, 0.7001], ["Ni", "2a", 0.6034, 0, 0.8], ["Ni", "2a", 0.6102, 0, 0.3007], ["Ni", "2a", 0.8017, 0, 0.8997], ["Ni", "2a", 0.8107, 0, 0.4], ["Al", "2a", 0.1408, 0, 0.3733], ["Al", "2a", 0.2731, 0, 0.8263], ["Al", "2a", 0.3303, 0, 0.9734], ["Al", "2a", 0.4084, 0, 0.2025], ["Al", "2a", 0.4812, 0, 0.4278], ["Al", "2a", 0.5372, 0, 0.5736], ["Al", "2a", 0.6691, 0, 0.025], ["Al", "2a", 0.7359, 0, 0.1762], ["Al", "2a", 0.877, 0, 0.6267], ["Al", "2a", 0.9334, 0, 0.7733], ["Al", "4b", 0.0515, 0.2499, 0.8996], ["Al", "4b", 0.1552, 0.25, 0.7], ["Al", "4b", 0.2589, 0.2502, 0.5002], ["Al", "4b", 0.3626, 0.2484, 0.3009], ["Al", "4b", 0.4504, 0.2521, 0.0993], ["O", "2a", 0.0351, 0, 0.1404], ["O", "2a", 0.0598, 0, 0.6541], ["O", "2a", 0.1474, 0, 0.9464], ["O", "2a", 0.1681, 0, 0.4525], ["O", "2a", 0.2459, 0, 0.7478], ["O", "2a", 0.281, 0, 0.2545], ["O", "2a", 0.3544, 0, 0.5466], ["O", "2a", 0.3601, 0, 0.0528], ["O", "2a", 0.4542, 0, 0.3502], ["O", "2a", 0.4557, 0, 0.8537], ["O", "2a", 0.5455, 0, 0.1496], ["O", "2a", 0.5646, 0, 0.6525], ["O", "2a", 0.6418, 0, 0.9467], ["O", "2a", 0.6643, 0, 0.4545], ["O", "2a", 0.7507, 0, 0.7465], ["O", "2a", 0.7692, 0, 0.2535], ["O", "2a", 0.8499, 0, 0.5482], ["O", "2a", 0.8491, 0, 0.0532], ["O", "2a", 0.9587, 0, 0.3453], ["O", "2a", 0.9611, 0, 0.8523], ["O", "4b", 0.0144, 0.2471, 0.7469], ["O", "4b", 0.091, 0.2548, 0.0527], ["O", "4b", 0.1181, 0.253, 0.5472], ["O", "4b", 0.1927, 0.2468, 0.8533], ["O", "4b", 0.2209, 0.2468, 0.3468], ["O", "4b", 0.2964, 0.2531, 0.6536], ["O", "4b", 0.3146, 0.239, 0.1509], ["O", "4b", 0.4, 0.2478, 0.4539], ["O", "4b", 0.4108, 0.2473, 0.9468], ["O", "4b", 0.4923, 0.2301, 0.2508]], "relaxed_in": "r²SCAN+U (U = 2.4 eV on Ni)", "starting_structure": "a calculated one from the Materials Project"}, "values": {"magnetic_order": "antiferromagnetic", "kind_of_order_is_decided_in_this_method": true, "net_moment_μB_per_formula_unit": 0.0, "site_moments_μB": {"Ni1": [1.68, -1.68], "Ni2": [1.68, -1.68], "Ni3": [1.65, -1.65], "Ni4": [1.67, -1.67], "Ni5": [1.68, -1.68], "Ni6": [1.68, -1.68], "Ni7": [1.68, -1.68], "Ni8": [1.66, -1.66], "Ni9": [1.68, -1.68], "Ni10": [1.68, -1.68], "O1": [0.08, -0.08], "O2": [0.04, -0.04], "O3": [0.04, -0.04], "O4": [0.04, -0.04], "O5": [0.04, -0.04], "O7": [0.04, -0.04], "O8": [0.03, -0.03], "O9": [0.04, -0.04], "O10": [0.04, -0.04], "O12": [0.04, -0.04], "O13": [0.04, -0.04], "O14": [0.04, -0.04], "O15": [0.04, -0.04], "O16": [0.04, -0.04], "O17": [0.04, -0.04], "O18": [0.04, -0.04], "O19": [0.04, -0.04], "O20": [0.04, -0.04], "O21": [0.08, -0.08], "O22": [0.08, -0.08], "O23": [0.08, -0.08], "O24": [0.08, -0.08], "O25": [0.08, -0.08], "O26": [0.08, -0.08], "O27": [0.04, -0.04], "O28": [0.08, -0.08], "O29": [0.08, -0.08]}, "list_of_orders": [{"order": "the ground state's order (spins opposed in none of the Ni2–Ni5 pairs at 2.81 Å, none of the Ni6–Ni7 pairs at 2.81 Å, all of the Ni3–Ni8 pairs at 3.35 Å and all of the Ni10–Ni8 pairs at 4.93 Å)", "energy_meV_per_magnetic_atom": -6.3}, {"order": "spins opposed in none of the Ni2–Ni5 pairs at 2.81 Å, all of the Ni6–Ni7 pairs at 2.81 Å, all of the Ni3–Ni8 pairs at 3.35 Å and all of the Ni10–Ni8 pairs at 4.93 Å", "energy_meV_per_magnetic_atom": -4.5}, {"order": "spins opposed in all of the Ni2–Ni5 pairs at 2.81 Å, all of the Ni6–Ni7 pairs at 2.81 Å, all of the Ni3–Ni8 pairs at 3.35 Å and all of the Ni10–Ni8 pairs at 4.93 Å", "energy_meV_per_magnetic_atom": -3.6}, {"order": "parallel spins", "energy_meV_per_magnetic_atom": 0}]}, "ground_state": {"method": "r²SCAN+U", "program": "dft", "energy_above_hull_meV_per_atom": 25}, "notes_on_the_results": {"notes": ["By their coarse meshes of k-points, the list's energies can be several meV off.", "The crystal lies 25 meV per atom above another structure of this formula, one from OQMD in space group P4_122.", "Spins are parallel out to 3.29 Å, and opposed in all of the Ni3–Ni8 pairs at 3.35 Å. The spins form alternating (010) layers, 2.9 Å apart.", "This is the lowest state found from 56 collinear starts. The list's distances and energies, per Ni, are from rougher runs with fewer k-points, on the structure relaxed from parallel spins. With the full k-points, and relaxed only where that promised a gain, this state lies 6.2 meV per Ni below parallel spins. Relaxing this order promised next to no gain, so its structure is the one to which the parallel start relaxed. The list leaves out further states, from −2.7 up.", "The electrons with a U may settle in several states, and this is the lowest that a search found in this cell."]}}